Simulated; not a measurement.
{"formula": "Rb3CrV2O8", "space_group": "P-3m1", "property": "band gap", "method": {"name": "HSE06, without phonons or spin–orbit coupling", "program": "dft", "known_error": "In our tests on 44 magnetic insulators of 3d metals, HSE06 missed the measured gap, mostly an edge of absorption, by 0.7 eV on average, and was usually too wide."}, "notes": ["Whether the gap is direct is judged in the zone of the magnetic cell, which is twice as large as the crystal's primitive cell and folds its bands.", "Excitations within a partly filled d shell can absorb light far below this gap.", "The remaining notes are on the crystal's structure and ground state.", "r²SCAN+U can choose the wrong magnetic order, or give one to a crystal that really has none."], "values": {"band_gap_eV": 4.05, "gap_type": "indirect", "least_direct_gap_eV": 4.28, "sizes_of_the_largest_moments_within_atomic_spheres_μB": {"Cr": 2.44}}, "structure": {"cell": {"a": 5.694, "c": 7.784}, "sites": [["Rb", "1a", 0, 0, 0], ["Rb", "2d", "1/3", "2/3", 0.2811], ["Cr", "1b", 0, 0, 0.5], ["V", "2d", "1/3", "2/3", 0.716], ["O", "2d", "1/3", "2/3", 0.929], ["O", "6i", 0.1664, 0.8336, 0.6465]], "relaxed_in": "r²SCAN+U (U = 1 eV on Cr and 1 eV on V)", "starting_structure": "a calculated one from the Alexandria database"}, "ground_state": {"method": "r²SCAN+U", "program": "dft", "energy_above_hull_meV_per_atom": 14, "band_gap_eV": 2.75, "magnetic_order": "antiferromagnetic"}, "run_times": {"this_property": ["HSE06 single point with band energies (28 atoms, 30 k-points, bands at 6 k-points, spin-polarised): 4.7 min on 16 vCPUs (Intel Xeon)."]}}